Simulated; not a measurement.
{"formula": "Cs2HfW3O12", "space_group": "C2", "property": "electric field gradients and quadrupole couplings", "method": {"name": "r²SCAN", "program": "dft", "known_error": "In our tests on 74 crystals, 83 quadrupole couplings of various elements lay typically 10% from the measured ones, and within 25% four times in five, though small ones can be far off."}, "notes": ["The gradients are for atoms at rest. Vzz is the tensor's principal value of largest size. A coupling is the size of eQVzz/h, for the isotope's tabulated quadrupole moment Q (Stone, IAEA, INDC(NDS)-0833, 2021). A site's number counts its element's sites in the structure's order.", "Spin–orbit coupling is left out, which can move the gradients at and beside Hf and W. In our tests it moved some heavy elements' by next to nothing, and Bi's in Bi₂Se₃ by over half.", "We haven't compared a gradient at W1 and W2 with measurement, so the known error doesn't cover it.", "The remaining notes are on the crystal's structure and ground state.", "In a wide-gap oxide of Ti, V, Nb, Ta, Mo or W, the gap in r²SCAN is typically 0 to 15% below the measured edge of absorption, by our tests."], "caution": "Some of these results are doubtful; see the notes after them.", "values": {"sites": {"Cs": {"Vzz_1e21_V_per_m2": -1.9, "asymmetry": 0.52, "isotope": "133Cs", "quadrupole_coupling_size_MHz": 0.158, "highest_NQR_line_MHz": 0.033}, "Hf": {"Vzz_1e21_V_per_m2": -6.52, "asymmetry": 0.11, "isotope": "177Hf", "quadrupole_coupling_size_MHz": 531, "highest_NQR_line_MHz": 114}, "W1": {"Vzz_1e21_V_per_m2": -36.2, "asymmetry": 0.42}, "W2": {"Vzz_1e21_V_per_m2": -39.7, "asymmetry": 0.11}, "O1": {"Vzz_1e21_V_per_m2": 2.73, "asymmetry": 0.5, "Vzz_axis": "at 29° to its shortest bond (to W)", "isotope": "17O", "quadrupole_coupling_size_MHz": 1.69, "highest_NQR_line_MHz": 0.486}, "O2": {"Vzz_1e21_V_per_m2": 3.31, "asymmetry": 0.92, "Vzz_axis": "at 38° to its shortest bond (to W)", "isotope": "17O", "quadrupole_coupling_size_MHz": 2.05, "highest_NQR_line_MHz": 0.55}, "O3": {"Vzz_1e21_V_per_m2": 2.87, "asymmetry": 1.0, "isotope": "17O", "quadrupole_coupling_size_MHz": 1.77, "highest_NQR_line_MHz": 0.469}, "O4": {"Vzz_1e21_V_per_m2": 2.53, "asymmetry": 0.8, "Vzz_axis": "at 31° to its shortest bond (to W)", "isotope": "17O", "quadrupole_coupling_size_MHz": 1.57, "highest_NQR_line_MHz": 0.428}, "O5": {"Vzz_1e21_V_per_m2": 2.53, "asymmetry": 0.45, "Vzz_axis": "at 24° to its shortest bond (to W)", "isotope": "17O", "quadrupole_coupling_size_MHz": 1.56, "highest_NQR_line_MHz": 0.453}, "O6": {"Vzz_1e21_V_per_m2": 3.51, "asymmetry": 0.76, "Vzz_axis": "at 38° to its shortest bond (to W)", "isotope": "17O", "quadrupole_coupling_size_MHz": 2.17, "highest_NQR_line_MHz": 0.597}}}, "structure": {"cell": {"a": 12.866, "b": 7.459, "c": 7.364, "beta": 125.65}, "sites": [["Cs", "4c", 0.1289, 0, 0.8803], ["Hf", "2a", 0, 0.4689, 0], ["W", "2b", 0, 0.5156, 0.5], ["W", "4c", 0.2471, 0.2598, 0.5148], ["O", "4c", 0.0623, 0.4699, 0.7969], ["O", "4c", 0.1277, 0.3028, 0.5644], ["O", "4c", 0.122, 0.6722, 0.5553], ["O", "4c", 0.1344, 0.277, 0.2031], ["O", "4c", 0.1311, 0.6656, 0.203], ["O", "4c", 0.1893, 0.9826, 0.4387]], "relaxed_in": "r²SCAN", "starting_structure": "a calculated one from the Materials Project"}, "ground_state": {"method": "r²SCAN", "program": "dft", "energy_above_hull_meV_per_atom": 0, "magnetic_order": "none"}, "notes_on_the_results": {"notes": ["By Löwdin's projections, O2's p orbital along the axis of Vzz holds 1.57 electrons, and the two across it 1.64 each on average; O3's p orbital along the axis of Vzz holds 1.58 electrons, and the two across it 1.64 each on average; O6's p orbital along the axis of Vzz holds 1.57 electrons, and the two across it 1.65 each on average. These counts move charge from anions to cations, so they compare only between sites with like neighbours, and to about 0.03 electron. In our tests an imbalance of under 0.2 electron followed the gradient poorly.", "Where the asymmetry is near 1, Vzz's sign and axis say little.", "The remaining notes are on the crystal's structure and ground state.", "Learned potentials relaxed some other structures of this formula and put them higher, and DFT didn't calculate them, so one may still be lower."]}, "run_times": {"this_property": ["r²SCAN single point with electric field gradients (18 atoms, 5×5×5 k-mesh): 12 s on 16 vCPUs (Intel Xeon).", "r²SCAN single point (18 atoms, 5×5×5 k-mesh): 15 s on 16 vCPUs (Intel Xeon).", "Together these used 7.2 vCPU-minutes."]}}